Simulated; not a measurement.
{"formula": "Li2B3O4F3", "space_group": "P2_12_12_1", "property": "large polarons", "method": {"name": "r²SCAN, by Fröhlich's model and Feynman's solution of it, from the band masses, the Born charges and the vibrations at Γ", "program": "dft", "known_error": "In our tests on six simple semiconductors and halides, the electrons' coupling lay within 20% of the value that follows from measurements in five (listed by Devreese, arXiv:cond-mat/0004497) and was half of it in CuCl (whose measured phonon we took from memory), and holes, edges of d or f bands and compounds of Pb, Bi or Po weren't tested."}, "notes": ["Masses are in electron masses, at the polar phonons' energy from each band edge, and α is the Fröhlich coupling. The model leaves out short-range forces, which can trap a carrier whatever its α.", "Here k is in the reciprocal vectors of the cell that is given.", "The remaining notes are on the crystal's structure and ground state.", "The gap in r²SCAN is typically 20 to 30% too narrow, by our tests."], "values": {"electron_frohlich_coupling": 2.79, "electron_polaron_binding_meV": 263, "electron_polaron_mass_m_e": 1.3, "hole_frohlich_coupling": null, "hole_polaron_binding_meV": null, "hole_polaron_mass_m_e": null, "mean_longitudinal_polar_phonon_meV": 91}, "structure": {"cell": {"a": 4.848, "b": 8.741, "c": 12.287}, "sites": [["Li", "4a", 0.0856, 0.1457, 0.1031], ["Li", "4a", 0.1697, 0.208, 0.5706], ["B", "4a", 0.0181, 0.921, 0.2689], ["B", "4a", 0.0877, 0.1809, 0.3401], ["B", "4a", 0.0934, 0.4684, 0.0381], ["O", "4a", 0.0296, 0.626, 0.0582], ["O", "4a", 0.0441, 0.3662, 0.1293], ["O", "4a", 0.0445, 0.8271, 0.1812], ["O", "4a", 0.0584, 0.0736, 0.2511], ["F", "4a", 0.0651, 0.9163, 0.5537], ["F", "4a", 0.126, 0.5477, 0.5046], ["F", "4a", 0.1208, 0.7915, 0.854]], "relaxed_in": "r²SCAN", "starting_structure": "a calculated one from the Materials Project"}, "ground_state": {"method": "r²SCAN", "program": "dft", "energy_above_hull_meV_per_atom": 0, "magnetic_order": "none"}, "notes_on_the_results": {"notes": ["ε∞ is 2.02 and ε₀ is 4.12, and 1/ε∞ − 1/ε₀, as a mean over directions, is 0.252. The longitudinal polar modes that screen most lie between 35 and 178 meV. One mean stands for them only roughly.", "Electrons, at Γ: the conductivity mass is 0.73, and α uses ⟨√m⟩² = 0.73. Summed over the polar modes, α is 2.79, and with a mean phonon of 91 meV the length √(ħ/2mω) is 7.6 Å. The polaron is bound by 263 meV, and its mass is 1.3.", "Holes, at the zone-boundary point k = (0.5, 0, 0): their bands are flat in some direction, so they have no mass, and the model doesn't apply."]}, "run_times": {"this_property": ["r²SCAN DFPT Γ-point phonons, permittivity and Born charges with their ground state (48 atoms, 24 k-points, further k-points of its own for the field's response): 1.9 min on 16 vCPUs (AMD EPYC).", "r²SCAN single point with band energies, 5 runs (48 atoms, 24 k-points): from 10 s (bands at 8 k-points) to 24 s (bands at 56 k-points) on 16 vCPUs (AMD EPYC), summing to 80 s.", "Together these used 52 vCPU-minutes."]}}